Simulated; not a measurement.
{"formula": "BaPdIn", "space_group": "Pbcm", "property": "optical response and colour of a metal", "method": {"name": "r²SCAN", "program": "dft", "known_error": "In our tests on 21 metals, its reflectance near 633 nm missed the measured one by 4 percentage points in the median, but by 19 to 28 in copper, TiN and AuAl₂, and in an earlier test by 38 in VN."}, "notes": ["The spectrum is that of independent particles, without local fields or spin–orbit coupling. The free electrons' damping isn't calculated, but taken as 0.1 eV. The transitions between bands are smeared by 0.1 eV, and their lifetimes, which would smooth peaks and dips, are left out.", "A reflectance is a flat surface's at normal incidence, and the colour is that of its mirror reflection in daylight. They and ε are means over polarisations. The film is free-standing and has that mean ε, and the sunlight is AM1.5G. The sphere is far smaller than the wavelength, and a value for a range is a mean over photon energy.", "The lowest plasmon is taken as the first energy at which ε₁ rises through zero with an ε₂ under 2, or under 5 if that zero is sharp. The strongest peak of energy loss can lie far higher. Over 8 eV ε₁ often grazes zero, so the plasmon can be many eV wide, and another zero could have counted. Its energy hasn't been tested against measurement."], "caution": "The crystal's structure or ground state is in some doubt; see the notes after the results.", "values": {"unscreened_plasma_energy_of_free_electrons_eV": 2.76, "least_unscreened_plasma_energy_over_polarisations_eV": 1.24, "polarisation_of_plasmon_and_onset": "along b", "lowest_plasmon_eV": 9.34, "interband_onset_eV": null, "reflectance_percent": {"450 nm": 45, "550 nm": 60, "633 nm": 63, "650 nm": 63}, "permittivity_at_633_nm": {"ε1": -7.8, "ε2": 17}, "interband_ε2": {"0.5 eV": 44, "0.75 eV": 35, "1 eV": 31, "1.25 eV": 28, "1.5 eV": 25, "2 eV": 15, "3 eV": 9.3, "5 eV": 3.8}, "plasmonic_quality_−ε1/ε2_at_633_nm": 0.47, "colour_CIELAB": {"L*": 81, "a*": -2, "b*": 13, "C*": 13}, "sunlight_absorbed_by_an_opaque_piece_percent": 42, "daylight_through_a_10_nm_film_percent": 34, "width_of_hyperbolic_range_eV": 0.0, "absorption_of_a_small_sphere_in_water_um2_per_um3": {"400 to 700 nm": 24, "700 to 1350 nm": 4.5}, "mean_interband_ε2_from_800_to_2500_nm": 32}, "structure": {"cell": {"a": 6.284, "b": 8.246, "c": 6.458}, "sites": [["Ba", "4d", 0.1414, 0.0866, 0.25], ["Pd", "4d", 0.368, 0.4718, 0.25], ["In", "4c", 0.5995, 0.25, 0]], "relaxed_in": "r²SCAN", "starting_structure": "a calculated one, made by putting other elements into a structure from the Materials Project or the Crystallography Open Database and relaxing it with the learned potential PET-OMat"}, "ground_state": {"method": "r²SCAN", "program": "dft", "energy_above_hull_meV_per_atom": 37, "magnetic_order": "none"}, "notes_on_the_results": {"notes": ["The free electrons' plasma energy is 2.76 eV (1.2 along a, 3.3 along b and 3.2 along c). The plasmon is given for light polarised along b, where the crystal conducts best. That polarisation's ε₁ first rises through zero at 0.67 eV, but with an ε₂ of 44 that is too damped to count as a plasmon. The lowest zero that is sharp, or has little loss, is the plasmon at 9.34 eV.", "For light polarised along b, the ε₂ of the transitions between bands is already over 1 at 0.3 eV, the lowest energy that is looked at, so no onset is given. A clear window, in which it stays under 1 just above the plasmon, is looked for only where the plasmon lies under 5 eV.", "At 633 nm, by axis, ε is 3.4 + 18i along a, −16 + 20i along b and −11 + 12i along c. Depending on the polarisation, it reflects 49% along a, 72% along b and 68% along c, a contrast of 22 points by the unrounded values.", "Between 0.5 and 5 eV, a small sphere of it in water absorbs with its most prominent peak at 4.86 eV, where its cross-section for each volume is 118 μm² per μm³ and ε is −2.2 + 3.3i for the polarisation that absorbs most. The sphere's plasmon needs ε₁ near −3.5 and a small ε₂.", "From 0.3 eV, the lowest energy that is looked at, to 2.59 eV, ε₁ is negative for one polarisation and positive for another, and that is the widest of several such stretches. But to count as hyperbolic it has to be larger in size than ε₂ in both, and no such range is 0.05 eV wide. Within that stretch it comes nearest at 1.64 eV, where ε is 10 + 21i along a, −7.1 + 30i along b and −11 + 22i along c.", "The remaining notes are on the crystal's structure and ground state.", "The crystal lies 37 meV per atom above another structure of this formula, one from Alexandria in space group C2/m."]}, "run_times": {"this_property": ["r²SCAN single point with independent-particle optics (12 atoms, 200 k-points, 100-point k-mesh for the optics, 215 bands, k·p interpolation between the k-points): 5.2 min on 4 vCPUs (Intel Xeon)."]}}